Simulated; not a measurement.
{"formula": "KNaPuBr6", "space_group": "P-31c", "property": "magnetic ground state among collinear orders", "method": {"name": "r²SCAN+rVV10", "program": "dft", "known_error": "On compounds of Ce, Yb and the actinides in our tests, it told rightly whether a magnet has a net moment or is an antiferromagnet in 29 of 41, and gave moments to 30 of 43 that have no magnetic order."}, "notes": ["The moments are spins alone, and a site's is that within a sphere whose radius is about 0.4 of its atom's shortest bond.", "The values with spin–orbit coupling rest on a further run, with no atom moved and the spins started along c. All the others leave it out. A small change in an actinide's spin doesn't show that the coupling matters little.", "A partly filled 5f shell has several states in r²SCAN, and a calculation can end in one that is up to 0.1 eV per atom above the lowest, with another gap and another ranking of the magnetic orders.", "The moments on plutonium are the spins alone, without the orbital moment, which opposes the spin and is usually as large or larger. The real moments on plutonium, and their order, may be quite different, or they may vanish.", "r²SCAN puts the filled 5f levels of plutonium too high and the empty ones too low, so the real gap may be much wider than r²SCAN's, as it was by 1.5 to 2 eV in our tests of three dioxides."], "caution": "Some of these results are doubtful; see the notes after them.", "values": {"magnetic_order": "ferromagnetic", "kind_of_order_is_decided_in_this_method": false, "net_moment_μB_per_formula_unit": 4.0, "magnetisation_T": 0.15, "site_moments_μB": {"Pu": 4.01, "Br": -0.03}, "with_spin_orbit": {"sizes_of_spin_moments_μB": {"Pu": 3.81}, "net_spin_moment_μB_per_formula_unit": 3.86}, "without_it_on_the_same_k_points": {"sizes_of_spin_moments_μB": {"Pu": 4.01}, "net_spin_moment_μB_per_formula_unit": 4.0}, "list_of_orders_from_another_structure_or_filling": [{"order": "spins opposed in 2/3 of the Pu–Pu pairs at 7.41 Å and 2/3 at 7.92 Å", "energy_meV_per_magnetic_atom": -211}, {"order": "spins opposed in 2/3 of the Pu–Pu pairs at 7.41 Å and 1/3 at 7.92 Å", "energy_meV_per_magnetic_atom": -211}, {"order": "spins opposed in 2/3 of the Pu–Pu pairs at 7.41 Å and half at 7.92 Å", "energy_meV_per_magnetic_atom": -210}, {"order": "spins opposed in none of the Pu–Pu pairs at 7.41 Å and all at 7.92 Å", "energy_meV_per_magnetic_atom": -0.1}, {"order": "parallel spins", "energy_meV_per_magnetic_atom": 0}]}, "structure": {"cell": {"a": 7.393, "c": 13.403}, "sites": [["K", "2b", 0, 0, 0], ["Na", "2c", "1/3", "2/3", 0.25], ["Pu", "2d", "2/3", "1/3", 0.25], ["Br", "12i", 0.017, 0.3734, 0.6314]], "relaxed_in": "r²SCAN+rVV10", "starting_structure": "a calculated one from the Alexandria database"}, "ground_state": {"method": "r²SCAN+rVV10", "program": "dft", "energy_above_hull_meV_per_atom": 20}, "notes_on_the_results": {"notes": ["By their coarse meshes of k-points, the list's energies can be several meV off.", "The magnetic order is undecided, since the lowest states are too close to rank with confidence. One of them has opposed spins and no net moment, and the values are for another.", "This is the lowest state found from six collinear starts. The list's distances and energies, per Pu, are from rougher runs with fewer k-points, on the structure to which parallel spins first relaxed. With the two compared states relaxed and with the full k-points, the best other state (spins opposed in none of the pairs at 7.41 Å and all at 7.92 Å) lies within 0.1 meV per Pu of it. The list leaves out further states, from −0.1 up.", "Parallel spins gain 224 meV per Pu by a distortion that changes the crystal's symmetry, to which an opposed order led, and the comparison allows for that. Much of that gain may come from another filling of the f orbitals, and not from the atoms' moves.", "A distortion to a lower symmetry strains the crystal by up to 1.2% and shifts atoms by up to 0.05 Å, which is averaged out in the structure that is given.", "The list is from before parallel spins gained 224 meV per Pu, so its differences hold much of that gain, and aren't couplings of the spins."]}}